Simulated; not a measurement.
{"formula": "Li8Nb2O9", "space_group": "P-1", "property": "point defect", "of": {"defect": "Co on Li's site", "site": ["Li", "2i", 0.2856, 0.6274, 0.0498]}, "method": {"name": "r²SCAN supercell at one k-point, searched from several starting structures in PBEsol, corrected for its size, and set against HSE06's band edges", "program": "VASP 6.6.1, with our DFT code for the band edges and the permittivity, and pydefect 0.10.1 for the correction", "known_error": "Twenty-nine levels of Ti to Cu, nearly all in tetrahedral semiconductors, were 0.2 eV from measured ones on average, but both in gaps of over 3.5 eV were 0.8 too high; formation energies were 0.5 eV off for Schottky and Frenkel pairs, nearly all in halides, and a like calculation of neutral oxygen vacancies was 0.8 eV off."}, "notes": ["Charges from +4 to 0 were calculated, in a supercell of 152 atoms whose images lie 8.8 Å apart. There, at one mean-value k-point, away from Γ, VASP relaxed 29 defect structures with PBEsol, and then, with r²SCAN, the best at each charge that the defect held. A relaxation stops, often at its first step in the second functional, once it is predicted to gain under 4 meV more in the first or 8 meV in the second, and that gain is counted. One that runs out of steps may have up to 50 meV left. The size correction (after Kumagai and Oba) uses a static permittivity of 18 to 21 by axis. Of three sites it is on the one that is lowest at a charge of +2, by 0.77 and 1.02 eV in PBEsol. Its other charges were started only there, and on another site its levels may differ. Of the 16 sites that Li has, only three were calculated.", "The remaining notes are on the crystal's structure and ground state.", "In a wide-gap oxide of Ti, V, Nb, Ta, Mo or W, the gap in r²SCAN is typically 0 to 15% below the measured edge of absorption, by our tests."], "caution": "Some of these results are doubtful; see the notes after them.", "structure": {"cell": {"a": 5.845, "b": 8.763, "c": 15.144, "alpha": 87.15, "beta": 79.16, "gamma": 70.65}, "sites": [["Li", "2i", 0.0216, 0.1257, 0.0429], ["Li", "2i", 0.0672, 0.6216, 0.462], ["Li", "2i", 0.0913, 0.8776, 0.7368], ["Li", "2i", 0.0957, 0.4083, 0.1429], ["Li", "2i", 0.1705, 0.6239, 0.2383], ["Li", "2i", 0.1751, 0.8702, 0.5372], ["Li", "2i", 0.2056, 0.3732, 0.9605], ["Li", "2i", 0.2445, 0.909, 0.3459], ["Li", "2i", 0.2856, 0.6274, 0.0498], ["Li", "2i", 0.2897, 0.3758, 0.7625], ["Li", "2i", 0.3297, 0.1289, 0.4456], ["Li", "2i", 0.3684, 0.8394, 0.1599], ["Li", "2i", 0.416, 0.3789, 0.5235], ["Li", "2i", 0.4395, 0.8771, 0.9781], ["Li", "2i", 0.4496, 0.1246, 0.261], ["Li", "2i", 0.4741, 0.6589, 0.6483], ["Nb", "2i", 0.0065, 0.3735, 0.3498], ["Nb", "2i", 0.1413, 0.1245, 0.8565], ["Nb", "2i", 0.2426, 0.1274, 0.6385], ["Nb", "2i", 0.3924, 0.6237, 0.8553], ["O", "2i", 0.0229, 0.3555, 0.8567], ["O", "2i", 0.0367, 0.1369, 0.5546], ["O", "2i", 0.0422, 0.8739, 0.2523], ["O", "2i", 0.1005, 0.6342, 0.9404], ["O", "2i", 0.1034, 0.3764, 0.6574], ["O", "2i", 0.1302, 0.1431, 0.3436], ["O", "2i", 0.1462, 0.8877, 0.0629], ["O", "2i", 0.193, 0.6235, 0.7494], ["O", "2i", 0.2053, 0.3842, 0.4365], ["O", "2i", 0.2638, 0.8731, 0.8429], ["O", "2i", 0.2775, 0.6142, 0.5593], ["O", "2i", 0.3094, 0.3725, 0.2471], ["O", "2i", 0.3401, 0.113, 0.9437], ["O", "2i", 0.359, 0.8961, 0.643], ["O", "2i", 0.4217, 0.364, 0.0563], ["O", "2i", 0.4238, 0.1251, 0.7506], ["O", "2i", 0.4747, 0.8575, 0.441], ["O", "2i", 0.4882, 0.6059, 0.1558]], "relaxed_in": "r²SCAN", "starting_structure": "a calculated one from the Materials Project"}, "values": {"host_band_gap_eV": 4.94, "stable_charges": [4, 3, 2, 1, 0], "further_charges_may_be_stable": true, "transition_levels": [{"charges": "+4/+3", "above_valence_band_eV": 0.48, "below_conduction_band_eV": 4.46}, {"charges": "+3/+2", "above_valence_band_eV": 1.26, "below_conduction_band_eV": 3.68}, {"charges": "+2/+1", "above_valence_band_eV": 2.45, "below_conduction_band_eV": 2.48}, {"charges": "+1/0", "above_valence_band_eV": 3.56, "below_conduction_band_eV": 1.38}], "formation_energy_with_fermi_level_at_valence_band_top_eV": {"+4": -6.42, "+3": -5.94, "+2": -4.69, "+1": -2.23, "0": 1.32}, "formation_energy_with_fermi_level_in_mid_gap_eV": 0.24, "growth_for_these_energies": {"favours_the_defect": "most", "chemical_potentials_from_elements_at_0_K_eV": {"Co": 0.0, "Li": -1.8}, "in_equilibrium_with": ["elemental Co", "solid Li₃NbO₄ from the Materials Project", "solid LiCoO₂ from the Materials Project"]}, "unpaired_electrons": {"+4": 2, "+3": 1, "+2": 0, "+1": 3, "0": 2}, "capture_of_a_carrier": {"charge_before": 0, "captures": "hole", "zero_phonon_line_eV": 3.56, "relaxation_energy_eV": 1.13, "mean_phonon_energy_meV": 61, "huang_rhys_factor": 18.5, "classical_barrier_to_nonradiative_capture_eV": 1.29, "emission_peak_if_radiative_eV": 2.42, "emission_width_at_300_K_eV": 0.68}}, "ground_state": {"method": "r²SCAN", "program": "our DFT code", "energy_above_hull_meV_per_atom": 0, "magnetic_order": "none"}, "notes_on_the_results": {"notes": ["Aligned by the mean electrostatic potential, HSE06's valence-band top lies 0.77 eV below r²SCAN's, and its conduction-band bottom 0.33 eV above r²SCAN's, whose gap is 3.84 eV with the supercell's settings. Unless it is said below, a deep level stays put while those edges move, so its depth changes by that edge's shift.", "At a charge of +2, it has 6 O at 1.94 to 1.98 Å, where Li had 6 O at 2.04 to 2.18 Å. At a charge of +1, with three unpaired electrons and 87% of the atoms' spin on one Co, it has 6 O at 2.03 to 2.18 Å, where Li had 6 O at 2.04 to 2.18 Å. At a charge of +3, with one unpaired electron and 76% of the atoms' spin on one Co, it has 6 O at 1.85 to 1.96 Å, where Li had 6 O at 2.04 to 2.18 Å. At a charge of +4, with two unpaired electrons and 68% of the atoms' spin on one Co, it has 6 O at 1.81 to 1.95 Å, where Li had 6 O at 2.04 to 2.18 Å. At a charge of 0, with two unpaired electrons and 83% of the atoms' spin on one Co, it has 6 O at 2.11 to 2.25 Å, where Li had 6 O at 2.04 to 2.18 Å.", "At a charge of 0 the defect can capture a hole from the valence-band top, which frees 3.56 eV. The atoms then move, by 2.4 amu^½ Å in mass-weighted distance, and give 1.13 eV to phonons, so the emission peaks at 2.42 eV. Of that relaxation, 0.35 eV is the correction for the cell's size, mostly for the ions' polarisation beyond it. The motion and its forces are only those within the cell. By the forces that set off that motion, the phonons' mean energy is 61 meV, and so the Huang–Rhys factor is 18. That makes the band 0.62 eV wide at half its height in the cold, and 0.68 eV at 300 K. The two states' parabolas cross 1.3 eV up, which is the classical barrier to capture without light. Any error in HSE06's gap passes into these energies. Stiff modes rule the phonons' mean energy, so the Huang–Rhys factor is a lower bound. This isn't the light of a transition within Co's own d or f shells, which wasn't calculated. The hole is taken from its band's edge, though by this method it first traps itself in this crystal, by 0.84 eV, which would lower the zero-phonon line by as much. In our tests in GaN, this method's emission peaks were 0.15 to 0.9 eV too low.", "At a charge of +4 and +3 at least one starting structure didn't settle, or rearranged the whole cell, and is left out. Where Co has a partly filled d or f shell, its levels are less sure, since r²SCAN misplaces such a shell. No run was made at a negative charge, since the search stops where PBEsol shows no level of the defect's own for more electrons, so such a state isn't ruled out.", "O₂ is taken as no richer than at 1000 K and 1 bar, and all else is at 0 K. With the Fermi level less than 2.34 eV above the valence-band top its energy is below zero, so it would form until it had pushed the Fermi level back.", "The level (+4/+3) lies inside r²SCAN's own valence band, and would leave the gap if it moved with that edge to HSE06's. By this method, the last hole at a charge of +4 is bound hardly more deeply, if at all, than one that traps itself in the perfect crystal, which gains 0.84 eV with its self-interaction avoided. So it may belong or pass to the host, and that charge may not be stable. Only the nearest neighbours are listed, so longer bonds may be left out. In such a compound of Nb, HSE06's gap may be too wide as well as too narrow, and the levels' depths err with it. The edges' error also passes into the formation energies of charged states, and of those with a shallow or localised carrier."]}, "run_times": {"this_property": ["Our DFT code, r²SCAN single point (76 atoms, 16 k-points): 25 s on 4 vCPUs (Intel Xeon 6975P-C).", "Our DFT code, HSE06 single point with band energies (76 atoms, 12 k-points, bands at 3 k-points): 5.0 min on 32 vCPUs (Intel Xeon).", "Our DFT code, r²SCAN single point with band energies (76 atoms, 30 k-points, bands at 4 k-points): 11 s on 16 vCPUs (AMD EPYC).", "Our DFT code, r²SCAN DFPT Γ-point phonons, permittivity and Born charges with their ground state (76 atoms, 16 k-points, further k-points of its own for the field's response): 13 s on one H100 GPU.", "pydefect, finite-size charge corrections, 28 runs: 2 to 5 s each on 4 vCPUs, summing to 91 s.", "Its runs, timed or not, include those on the perfect crystal, and any on an element, but not those behind its hull of competing phases."]}}